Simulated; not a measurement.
{"material": "amorphous SiO₂/largely crystalline HfO₂ with an oxide layer of 50% Li and 50% U", "family": "dipole layers between amorphous silica and largely crystalline hafnia", "design": {"dopant": "Li", "codopant": "U", "share": 50}, "added_cations_1e14_per_cm2": {"Li": 3.63, "U": 3.63}, "method": "Learned potentials made this structure. NEP89 quenched the two films, and PET-MAD relaxed them, and then, with every mass set to 25 u, melted the middle of the stack at 5000 K, held it at 3200 K for 4.5 ps, cooled it to 1400 K in 9 ps and then to 100 K, and relaxed it. r²SCAN at 500 eV (PAW, Γ point, dipole correction) then relaxed it for up to 12 steps, towards 0.12 eV/Å. Atoms tagged 0 stayed where the potentials put them, and those tagged 2 moved as one body. The undoped stacks' and crystalline oxides' values were calculated beforehand in the DFT code, with the same PAW files. A threshold shift is the vacuum step of a blank, which is the same stack with a layer of HfO₂, less this stack's.", "check_against_measurements": "This method missed its check: for six elements, differences between mean shifts were 0.32 V off, where 0.25 was allowed and predicting no change gives 0.44. That supports a large change's direction, and not its size. The other quantities are unchecked. No measured shift was compared for Li. No measured shift was compared for U.", "limits": "There is no silicon channel, gate metal or fixed charge, and the layer was put at the interface by hand. The potentials have no explicit long-range electrostatics. PET-MAD's energies favour large dipoles more than r²SCAN's do, so it probably exaggerates differences between layers. The slab's free faces can set its gap. The melt's height is fixed by an assumed volume for each oxide, which the added thickness mostly repeats.", "note": "This is one small glass. Its step scatters from glass to glass by 0.6 to 1.2 V, depending on the layer, so only the mean of many is a prediction. A state's shares are as the DFT code divides it among the atoms, and another division would give other shares.", "zero_of_the_shifts": "The blank only adds HfO₂ to HfO₂, which should shift nothing, yet its vacuum step lies 0.26 ± 0.05 V from that of the stack with no layer, for an unknown cause. So the zero of these shifts is unsure by about that much, and those from the blank were mostly more negative than the measured ones.", "threshold_shift_of_all_cells_V": {"mean": -0.603, "standard_error": 0.077, "cells": 122, "mean_from_the_stack_with_no_layer": -0.338}, "r2SCAN": {"vacuum_step_hafnia_less_silica_eV": -0.952, "slab_gap_eV": 1.683, "highest_filled_state_shares": {"O": 0.96, "Si": 0.0, "Hf": 0.04, "U": 0.0, "Li": 0.0}, "lowest_empty_state_shares": {"O": 0.1, "Si": 0.0, "Hf": 0.01, "U": 0.89, "Li": 0.0}, "threshold_shift_V": -0.046, "largest_force_left_eV_per_angstrom": 0.294, "dopants": {"Li": {"effective_coordination_number": 2.95, "oxygen_bond_angstrom": 1.965, "share_of_its_oxygens_on_Si": 0.5, "share_of_its_oxygens_on_Hf": 0.5}, "U": {"effective_coordination_number": 4.25, "oxygen_bond_angstrom": 2.003, "share_of_its_oxygens_on_Si": 0.19, "share_of_its_oxygens_on_Hf": 0.67}}, "Si_O_Si_bridges": 41, "oxygens_on_one_Si": 14, "O_O_bonds": 0}, "structure_from_the_learned_potentials": {"cell_angstrom": [10.5, 10.5, 29.0], "elements": "O O Si Si Si Si O Si O O O Si O O O O O O O O Si Si Si Si O O O O O O O Si O O O O O O Si O Si O O O Si Si Si Si O O Si Si Si O O O Si O O O O O O Si Si Si O O O O O O Hf O O O Hf O Hf O O Hf Hf O Hf O O O O Hf O Hf Hf O O O O O O O O O O O O O O O O Hf O O Hf Hf O Hf O O O O Hf Hf Hf O Hf Hf Hf Hf O O O O O O Hf O O O O Hf Hf O O Hf O O U O O O Li O U U O O Li O O Li O U Li O O O", "tags": "0100001111100111010100100100001000100110110110111110111110110001001100001121112222212221222111221122212121111112122221121212122112112221121121211111111111111111111111", "positions_angstrom": [[1.488, 1.186, 6.873], [3.434, 1.463, 9.685], [5.208, 3.607, 6.217], [2.001, 6.512, 8.438], [0.108, 1.765, 7.568], [2.524, 10.424, 6.647], [0.787, 6.844, 11.759], [5.696, 4.417, 19.083], [2.845, 3.297, 11.35], [3.233, 0.588, 12.105], [10.089, 1.333, 13.482], [10.142, 4.735, 7.868], [2.964, 9.984, 8.166], [9.424, 0.141, 10.143], [4.562, 9.687, 10.258], [4.922, 4.956, 17.806], [0.076, 7.246, 5.074], [9.048, 7.182, 12.95], [6.92, 10.474, 6.086], [6.851, 1.177, 12.457], [5.449, 0.636, 6.42], [6.545, 5.991, 6.359], [3.966, 4.486, 11.508], [3.738, 6.014, 6.082], [5.057, 3.62, 7.834], [6.783, 3.727, 9.692], [7.717, 6.801, 5.603], [5.443, 2.107, 5.74], [2.614, 6.814, 5.25], [1.752, 9.341, 5.716], [2.439, 7.125, 9.826], [5.653, 4.68, 8.897], [9.348, 0.839, 7.059], [1.266, 7.563, 7.442], [7.242, 9.471, 10.96], [9.539, 5.99, 7.047], [3.376, 6.123, 7.667], [5.297, 9.503, 12.736], [10.0, 7.847, 11.829], [9.103, 8.836, 6.189], [4.008, 9.648, 11.788], [0.371, 1.953, 9.109], [10.342, 3.314, 7.087], [7.19, 3.691, 14.121], [8.282, 3.98, 10.285], [9.23, 7.217, 6.003], [2.638, 1.734, 11.067], [6.849, 10.097, 12.429], [4.588, 5.004, 10.066], [9.166, 4.582, 9.119], [10.142, 1.524, 10.473], [4.172, 0.146, 9.045], [2.348, 7.031, 11.431], [9.298, 8.046, 10.334], [9.234, 4.278, 16.481], [2.993, 8.417, 11.954], [10.455, 5.42, 16.541], [7.96, 9.428, 8.283], [1.039, 1.417, 11.345], [9.017, 2.624, 10.841], [6.523, 4.466, 5.791], [3.907, 4.44, 5.654], [3.986, 0.092, 5.9], [8.443, 9.377, 9.881], [1.427, 7.761, 5.825], [8.323, 10.082, 6.857], [5.066, 3.898, 12.505], [3.168, 5.789, 12.056], [5.176, 6.732, 5.892], [1.083, 5.178, 8.478], [6.45, 5.825, 8.01], [5.37, 0.556, 8.039], [5.704, 1.164, 17.119], [8.931, 8.156, 19.527], [7.444, 4.386, 22.104], [4.79, 5.444, 15.195], [8.525, 5.252, 13.404], [2.052, 8.168, 19.858], [7.445, 8.167, 23.483], [0.45, 6.92, 21.901], [3.945, 4.392, 22.113], [5.695, 5.502, 22.387], [3.943, 8.17, 23.489], [1.084, 4.517, 15.785], [5.695, 0.258, 22.395], [0.445, 4.391, 22.113], [9.194, 1.621, 23.876], [5.613, 5.694, 20.184], [2.194, 1.626, 23.883], [3.944, 2.922, 23.507], [5.695, 1.623, 23.873], [0.239, 8.904, 19.974], [7.642, 6.533, 19.596], [3.933, 1.35, 17.885], [2.195, 9.318, 23.92], [2.195, 4.07, 23.926], [0.427, 5.628, 18.067], [2.072, 0.422, 20.303], [9.191, 4.066, 23.925], [0.448, 9.645, 22.103], [3.937, 1.672, 21.92], [8.382, 9.405, 16.954], [2.193, 6.875, 23.866], [5.54, 0.341, 20.254], [7.443, 1.668, 21.918], [9.415, 0.131, 20.324], [7.494, 6.288, 14.82], [6.159, 8.294, 15.598], [3.646, 3.085, 15.067], [10.339, 2.874, 15.206], [8.753, 1.704, 15.842], [3.933, 6.921, 21.902], [5.431, 6.65, 16.716], [0.447, 8.168, 23.488], [5.697, 9.314, 23.915], [2.195, 0.264, 22.401], [7.445, 9.641, 22.097], [9.904, 6.782, 15.876], [6.276, 8.177, 19.915], [3.943, 9.645, 22.103], [8.378, 2.966, 17.814], [0.445, 2.921, 23.508], [3.634, 1.766, 19.764], [9.196, 6.871, 23.855], [9.964, 0.164, 16.677], [9.195, 5.502, 22.387], [2.194, 5.508, 22.392], [3.582, 7.012, 19.745], [2.327, 5.521, 20.255], [5.698, 4.068, 23.926], [4.06, 7.418, 17.886], [0.063, 9.285, 12.27], [5.693, 6.874, 23.854], [0.446, 1.673, 21.92], [7.445, 2.919, 23.504], [9.331, 5.643, 20.322], [10.295, 1.972, 17.674], [9.194, 9.311, 23.913], [7.223, 6.796, 17.642], [0.381, 1.483, 19.572], [9.196, 0.258, 22.396], [10.114, 9.439, 15.088], [7.443, 6.914, 21.899], [0.526, 4.627, 19.738], [1.871, 2.928, 19.587], [7.659, 9.556, 13.733], [7.127, 9.834, 19.359], [6.494, 3.015, 16.803], [9.646, 3.138, 19.638], [2.365, 9.553, 14.265], [5.316, 9.733, 14.676], [1.019, 1.214, 15.529], [5.408, 3.441, 14.762], [0.955, 0.042, 13.722], [5.096, 3.104, 19.729], [7.511, 1.19, 18.413], [6.476, 2.809, 11.85], [7.338, 4.409, 18.928], [5.91, 9.778, 17.808], [2.884, 4.825, 15.442], [8.012, 4.916, 11.545], [8.195, 8.08, 15.368], [7.68, 1.164, 14.259], [5.627, 1.135, 15.155], [9.988, 4.055, 13.667], [0.424, 10.066, 18.365]]}, "structure_after_r2SCAN": {"cell_angstrom": [10.5, 10.5, 29.0], "elements": "O O Si Si Si Si O Si O O O Si O O O O O O O O Si Si Si Si O O O O O O O Si O O O O O O Si O Si O O O Si Si Si Si O O Si Si Si O O O Si O O O O O O Si Si Si O O O O O O Hf O O O Hf O Hf O O Hf Hf O Hf O O O O Hf O Hf Hf O O O O O O O O O O O O O O O O Hf O O Hf Hf O Hf O O O O Hf Hf Hf O Hf Hf Hf Hf O O O O O O Hf O O O O Hf Hf O O Hf O O U O O O Li O U U O O Li O O Li O U Li O O O", "tags": "0100001111100111010100100100001000100110110110111110111110110001001100001121112222212221222111221122212121111112122221121212122112112221121121211111111111111111111111", "positions_angstrom": [[1.488, 1.186, 6.873], [3.423, 1.478, 9.662], [5.208, 3.607, 6.217], [2.001, 6.512, 8.438], [0.108, 1.765, 7.568], [2.524, 10.424, 6.647], [0.752, 6.954, 11.736], [5.256, 4.917, 19.286], [2.802, 3.361, 11.285], [3.235, 0.686, 12.089], [9.777, 1.366, 13.37], [10.142, 4.735, 7.868], [2.964, 9.984, 8.166], [9.384, 0.215, 10.13], [4.546, 9.711, 10.28], [4.397, 5.365, 18.008], [0.076, 7.246, 5.074], [9.027, 7.314, 12.971], [6.92, 10.474, 6.086], [6.785, 1.339, 12.428], [5.449, 0.636, 6.42], [6.545, 5.991, 6.359], [3.894, 4.572, 11.476], [3.738, 6.014, 6.082], [5.057, 3.62, 7.834], [6.773, 3.79, 9.777], [7.717, 6.801, 5.603], [5.443, 2.107, 5.74], [2.614, 6.814, 5.25], [1.752, 9.341, 5.716], [2.42, 7.185, 9.81], [5.653, 4.68, 8.897], [9.348, 0.839, 7.059], [1.266, 7.563, 7.442], [7.215, 9.593, 10.986], [9.539, 5.99, 7.047], [3.376, 6.123, 7.667], [5.253, 9.662, 12.772], [9.979, 7.961, 11.848], [9.103, 8.836, 6.189], [3.969, 9.736, 11.807], [0.381, 1.961, 9.109], [10.342, 3.314, 7.087], [7.073, 3.987, 14.181], [8.299, 4.05, 10.332], [9.23, 7.217, 6.003], [2.618, 1.79, 11.032], [6.792, 10.261, 12.43], [4.562, 5.029, 10.038], [9.143, 4.6, 9.108], [10.129, 1.576, 10.474], [4.172, 0.146, 9.045], [2.311, 7.135, 11.418], [9.262, 8.132, 10.362], [9.005, 4.791, 16.816], [2.963, 8.502, 11.992], [10.242, 5.92, 16.917], [7.96, 9.428, 8.283], [1.016, 1.485, 11.364], [9.038, 2.693, 10.859], [6.523, 4.466, 5.791], [3.907, 4.44, 5.654], [3.986, 0.092, 5.9], [8.408, 9.446, 9.894], [1.427, 7.761, 5.825], [8.323, 10.082, 6.857], [4.953, 4.024, 12.537], [3.111, 5.874, 12.015], [5.176, 6.732, 5.892], [1.083, 5.178, 8.478], [6.45, 5.825, 8.01], [5.37, 0.556, 8.039], [5.385, 1.588, 17.23], [8.49, 8.701, 19.763], [7.05, 4.955, 22.318], [5.017, 5.797, 15.408], [8.444, 5.446, 13.485], [1.672, 8.713, 20.05], [7.05, 8.736, 23.697], [0.055, 7.49, 22.115], [3.55, 4.961, 22.327], [5.301, 6.072, 22.601], [3.548, 8.739, 23.702], [0.95, 4.926, 16.404], [5.3, 0.828, 22.609], [0.05, 4.96, 22.327], [8.8, 2.19, 24.089], [5.219, 6.227, 20.356], [1.799, 2.195, 24.097], [3.55, 3.491, 23.721], [5.3, 2.192, 24.087], [-0.149, 9.419, 20.202], [7.25, 7.007, 19.844], [3.659, 1.921, 18.071], [1.8, 9.887, 24.134], [1.8, 4.64, 24.14], [0.067, 6.264, 18.452], [1.685, 0.941, 20.498], [8.796, 4.636, 24.139], [0.053, 10.214, 22.317], [3.542, 2.242, 22.134], [8.1, 9.824, 16.99], [1.798, 7.445, 24.08], [5.166, 0.868, 20.428], [7.048, 2.238, 22.132], [9.049, 0.669, 20.527], [7.501, 6.681, 14.87], [5.94, 8.621, 15.705], [3.517, 3.619, 15.411], [10.29, 3.358, 15.696], [8.576, 2.165, 15.937], [3.538, 7.49, 22.116], [5.151, 7.16, 16.915], [0.052, 8.737, 23.702], [5.302, 9.883, 24.129], [1.8, 0.833, 22.614], [7.05, 10.21, 22.31], [9.761, 7.231, 16.131], [5.879, 8.713, 20.121], [3.548, 10.214, 22.317], [8.011, 3.465, 18.005], [0.05, 3.49, 23.721], [3.295, 2.244, 19.969], [8.801, 7.44, 24.069], [9.685, 0.599, 16.77], [8.8, 6.071, 22.601], [1.8, 6.077, 22.606], [3.196, 7.553, 19.942], [1.946, 6.06, 20.48], [5.303, 4.637, 24.14], [3.725, 7.887, 18.083], [0.032, 9.387, 12.327], [5.298, 7.443, 24.067], [0.052, 2.242, 22.134], [7.05, 3.488, 23.717], [8.918, 6.133, 20.543], [10.045, 2.452, 17.789], [8.799, 9.881, 24.127], [6.859, 7.24, 17.893], [0.022, 1.975, 19.719], [8.802, 0.827, 22.61], [9.89, 9.783, 15.225], [7.048, 7.484, 22.113], [0.156, 5.11, 20.026], [1.506, 3.44, 19.763], [7.571, 9.735, 13.763], [6.775, 10.329, 19.578], [6.197, 3.432, 16.945], [9.282, 3.627, 19.761], [2.139, 9.866, 14.343], [5.27, 10.137, 14.703], [0.75, 1.579, 15.61], [5.255, 3.834, 14.852], [0.719, 0.297, 13.762], [4.665, 3.656, 20.037], [7.208, 1.624, 18.546], [6.243, 2.881, 11.726], [6.896, 4.866, 19.105], [5.608, 10.214, 17.987], [2.888, 4.682, 16.935], [8.117, 5.003, 11.596], [8.045, 8.448, 15.462], [7.93, 1.727, 14.01], [5.317, 1.537, 15.282], [9.914, 4.339, 14.039], [0.006, 10.545, 18.56]]}, "run_times": ["melt and quench of 2 cells with the learned potential PET-MAD, 64 runs (166 atoms): 2,204 to 5,526 s each on 4 vCPUs (AMD EPYC, Intel Xeon).", "r²SCAN relaxation, 127 runs (166 atoms): 460 to 5,782 s each on 16 vCPUs (AMD EPYC, Intel Xeon).", "HSE06 single point, 4 runs (166 atoms): 668 to 1,312 s each on 16 vCPUs (AMD EPYC, Intel Xeon)."]}